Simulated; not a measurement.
{"formula": "CsPuTeO6", "space_group": "Imma", "property": "band gap", "method": {"name": "HSE06, without phonons or spin–orbit coupling", "program": "dft", "known_error": "We have no test on such magnets, and in our tests on four magnetic dioxides of actinides HSE06 missed the measured gap by 0.3 eV on average."}, "notes": ["Whether the gap is direct is judged in the zone of the magnetic cell, which is twice as large as the crystal's primitive cell and folds its bands.", "Spin–orbit coupling, which is left out, splits a partly filled f shell, and may change this gap markedly.", "The remaining notes are on the crystal's structure and ground state.", "A partly filled 5f shell has several states in r²SCAN, and a calculation can end in one that is up to 0.1 eV per atom above the lowest, with another gap and another ranking of the magnetic orders.", "r²SCAN puts the filled 5f levels of plutonium too high and the empty ones too low, so the real gap may be much wider than r²SCAN's, as it was by 1.5 to 2 eV in our tests of three dioxides.", "r²SCAN can choose the wrong magnetic order, or give one to a crystal that really has none."], "caution": "The crystal's structure or ground state is in some doubt; see the notes after the results.", "structure": {"cell": {"a": 7.36, "b": 7.74, "c": 10.811}, "sites": [["Cs", "4e", 0, 0.25, 0.6172], ["Pu", "4a", 0, 0, 0], ["Te", "4c", 0.25, 0.25, 0.25], ["O", "4e", 0, 0.25, 0.3104], ["O", "4e", 0, 0.25, 0.9281], ["O", "16j", 0.2043, 0.0726, 0.1306]], "relaxed_in": "r²SCAN", "starting_structure": "a calculated one from the Alexandria database"}, "values": {"band_gap_eV": 2.19, "gap_type": "indirect", "least_direct_gap_eV": 2.23, "band_gap_with_spin_orbit_eV": null}, "ground_state": {"method": "r²SCAN", "program": "dft", "energy_above_hull_meV_per_atom": 0, "band_gap_eV": 0.74, "band_gap_with_spin_orbit_eV": 0.73, "magnetic_order": "antiferromagnetic"}, "notes_on_the_results": {"notes": ["HSE06 with spin–orbit coupling isn't set up here for magnets. The change that the coupling makes in r²SCAN would leave a gap of 2.18 eV, but what it does to this partly filled shell there needn't hold in HSE06.", "The remaining notes are on the crystal's structure and ground state.", "The ground state's moments on plutonium are the spins alone, without the orbital moments that spin–orbit coupling brings. The real moments on plutonium, and their order, may be quite different, or they may vanish.", "In its magnetic order, a distortion shifts atoms by up to 0.02 Å, which is averaged out in the structure that is given.", "The ground state's band edges weren't searched for again with spin–orbit coupling, so its gap with that may be too wide."]}, "run_times": {"this_property": ["HSE06 single point with band energies (36 atoms, 15 k-points, bands at 5 k-points, spin-polarised): 38 min on 32 vCPUs (Intel Xeon).", "PBEsol+U single point, 2 runs (36 atoms, 4 k-points, spin-polarised): 25 to 64 s each on 4 vCPUs (Intel Xeon).", "PBEsol+U search for the lowest filling of the orbitals (36 atoms, 4 k-points, spin-polarised, light settings): 5.2 min on 4 vCPUs (Intel Xeon).", "HSE06 single point with band energies, with its SCF unconverged, 2 runs (36 atoms, 15 k-points, bands at 5 k-points, spin-polarised): 4.2 to 8.8 min each on 32 vCPUs (Intel Xeon).", "Together these used 28 vCPU-hours."]}}